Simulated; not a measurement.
{"formula": "Sc2Co3Al", "space_group": "R-3m", "property": "plasma frequency and Fermi velocity", "method": {"name": "r²SCAN", "program": "The DFT code and BoltzTraP2 26.3.1", "known_error": "In our tests on 28 metals, its plasma frequencies missed the measured ones by 13% in the median and were mostly too high, most of all in the magnets Fe and FeSn, at 1.7 and 2.6 times the measured."}, "notes": ["BoltzTraP2 interpolated the bands from 826 irreducible k-points. The sums over the Fermi surface are at 300 K, without spin–orbit coupling. The plasma frequency is Drude's, unscreened. All electrons are taken to have one mean free path λ, which isn't calculated. Correlations that make electrons heavier are left out.", "These are the figures of the magnetic order that is given, and can change much with that order.", "The remaining notes are on the crystal's structure and ground state.", "r²SCAN puts the magnetic metals Cr, Fe and Co too low in energy beside many of their compounds, so one that has been made can seem unstable, most of all where that element is among its competing phases.", "r²SCAN can give a metal moments that are too large, or that the real one lacks, and can choose the wrong order."], "caution": "The crystal's structure or ground state is in some doubt; see the notes after the results.", "values": {"plasma_frequency_eV": 2.68, "rms_fermi_velocity_1e5_m_per_s": 2.66, "resistivity_times_mean_free_path_1e-16_ohm_m2": 19.2, "lowest_plasma_frequency_eV": 2.31, "highest_plasma_frequency_eV": 3.31, "resistivity_times_mean_free_path_along_best_axis_1e-16_ohm_m2": 13.4, "resistivity_times_mean_free_path_along_worst_axis_1e-16_ohm_m2": 24.5}, "structure": {"cell": {"a": 4.94, "c": 12.482}, "sites": [["Sc", "6c", 0, 0, 0.3817], ["Co", "9d", 0.5, 0, 0.5], ["Al", "3a", 0, 0, 0]], "relaxed_in": "r²SCAN", "starting_structure": "a calculated one from the Materials Project"}, "ground_state": {"method": "r²SCAN", "program": "dft", "energy_above_hull_meV_per_atom": 13, "magnetic_order": "antiferromagnetic", "kind_of_order_is_decided_in_this_method": false}, "notes_on_the_results": {"notes": ["The plasma frequency is 2.31 eV in the ab plane and 3.31 along c, with a root mean square of 2.68. On their own k-mesh, these sums have 0.57 states per eV and atom at the Fermi level.", "The resistivity times λ is 24.5 × 10⁻¹⁶ Ω m² in the ab plane and 13.4 along c, with a harmonic mean of 19.2.", "The remaining notes are on the crystal's structure and ground state.", "The crystal lies 13 meV per atom above another structure of this formula, one from Alexandria in space group P6_3/mmc.", "The magnetic order is undecided, since the lowest states are too close to rank with confidence."]}, "run_times": {"this_property": ["r²SCAN single point with band energies, 5 runs (12 atoms, 512 k-points, spin-polarised): from 34 s (bands at 58 k-points) to 90 s (bands at 413 k-points) on 4 vCPUs, summing to 5.8 min.", "r²SCAN single point with band energies (12 atoms, 512 k-points, bands at 132 k-points, spin-polarised): 4 s on one H100 GPU.", "r²SCAN single point with band energies, 2 runs (12 atoms, 512 k-points, bands at 320 k-points, spin-polarised): 16 to 29 s each on 16 vCPUs.", "BoltzTraP2, band interpolation and Boltzmann transport, 4 runs (12 atoms, 20 bands): from 5 s (132 irreducible k-points) to 14 s (826 irreducible k-points) on 4 vCPUs (AMD EPYC), summing to 33 s.", "Together these used 37 vCPU-minutes and 4 s of an H100."]}}